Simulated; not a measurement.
{"formula": "MgV0.5Cr1.5O4", "space_group": "Fd-3m", "property": "random alloy", "of": {"alloy": "Mg(V1-xCrx)2O4", "x": 0.75}, "method": {"name": "r²SCAN+U (U = 1 eV on Cr and 1 eV on V) on a special quasirandom cell of 56 atoms, at 0 K and without the entropy of mixing; the gap is HSE06's without spin–orbit coupling, from that cell's highest filled level to its lowest empty one", "program": "The DFT code, and icet 4.0 for the arrangement", "known_error": "In our tests on 44 magnetic insulators of 3d metals, HSE06 missed the measured gap, mostly an edge of absorption, by 0.7 eV on average, and was usually too wide."}, "notes": ["The gap is that of one small arrangement, whose outermost levels may lie on a few atoms, so it can differ in a larger cell.", "r²SCAN+U can choose the wrong magnetic order for an end member, or give one to a crystal that really has none.", "The cell holds only 4 V atoms, so it is a rough stand-in for a random alloy.", "The distances are means over each shared site's 6 nearest atoms.", "The formation energy is relative to hcp Mg, Cr's fitted energy, V's fitted energy and O₂'s fitted energy."], "structure": {"origin_choice": 2, "cell": {"a": 8.368}, "sites": [["Mg", "8a", 0.125, 0.125, 0.125], [{"V": 0.25, "Cr": 0.75}, "16d", 0.5, 0.5, 0.5], ["O", "32e", 0.2607, 0.2607, 0.2607]], "relaxed_in": "r²SCAN+U", "starting_structure": "one between the relaxed MgV2O4 and MgCr2O4, both begun in the structure of MgV2O4, which is a measured one from the Crystallography Open Database"}, "values": {"band_gap_eV": 3.17, "mixing_energy_meV_per_atom": 4.0, "interaction_parameter_eV_per_shared_site": 0.074, "formation_energy_eV_per_atom": -2.637, "net_spin_moment_μB_per_atom": 0.0, "mean_sizes_of_spin_moments_in_atomic_spheres_μB": {"Cr": 2.43, "V": 1.52}, "density_g_per_cm3": 4.35, "volume_Å3_per_atom": 10.46, "volume_above_vegards_law_percent": 0.1, "mean_nearest_neighbour_distances_Å": {"V–O": 2.02, "Cr–O": 2.0}}, "ground_state": {"method": "r²SCAN+U", "program": "dft", "energy_above_hull_meV_per_atom": 4}, "notes_on_the_results": {"notes": ["The cell's spins were started in the antiferromagnetic order that was found for MgCr2O4, with its ions' orbitals filled as in the end members. No other start was tried, so a lower state may exist, and a real alloy's spins may be disordered. The mixing energy is taken from each end member's own lowest state, which for MgV2O4 is antiferromagnetic.", "The search for the arrangement kept half of the Cr atoms on the sites of each direction of spin, as a random alloy has them on average.", "The structure is the supercell's average, in MgV2O4's symmetry, and the atoms lie up to 0.06 Å from its sites. A learned potential took the relaxation's first steps, and DFT finished it."]}, "run_times": {"this_property": ["r²SCAN+U single point (14 atoms, 4×4×4 k-mesh, spin-polarised): 11 s on 4 vCPUs (AMD EPYC).", "r²SCAN+U search for the lowest filling of the orbitals, 3 runs (spin-polarised, light settings): from 22 s (28 atoms, 8 k-points) to 4.5 min (14 atoms, 16 k-points) on 4 vCPUs (AMD EPYC), summing to 6.6 min.", "r²SCAN+U single point, 14 runs: from 6 s (14 atoms, 4×4×4 k-mesh, light settings) to 37 s (14 atoms, 4×4×4 k-mesh, spin-polarised) on 4 vCPUs (AMD EPYC), summing to 4.5 min.", "r²SCAN+U single point, 3 runs (spin-polarised): from 10 s (28 atoms, 32 k-points, light settings) to 7.8 min (56 atoms, 96 k-points) on 16 vCPUs, summing to 8.1 min.", "r²SCAN+U relaxation (14 atoms, 4×4×4 k-mesh, spin-polarised, 7 steps): 19 s on 4 vCPUs (AMD EPYC).", "r²SCAN+U relaxation, 6 runs (spin-polarised): from 8 s (14 atoms, 288 k-points, 2 steps) to 9.0 min (56 atoms, 3×3×3 k-mesh, 8 steps) on 16 vCPUs, summing to 10 min.", "r²SCAN+U single point with band energies, 4 runs (spin-polarised): from 22 s (28 atoms, 144 k-points, bands at 53 k-points) to 10 min (56 atoms, 96 k-points, bands at 37 k-points) on 16 vCPUs, summing to 19 min.", "The learned potential PET-OMat, first guess at the structure, which DFT may not use (28 atoms): 11 s on 4 vCPUs (AMD EPYC).", "r²SCAN+U single point, 11 runs (28 atoms): from 11 s (36 k-points, light settings) to 29 s (36 k-points, spin-polarised, light settings) on 4 vCPUs (Intel Xeon), summing to 4.2 min.", "r²SCAN+U single point, 18 runs (spin-polarised): from 8 s (28 atoms, 36 k-points, light settings) to 46 s (56 atoms, 75 k-points) on 16 vCPUs (Intel Xeon), summing to 5.5 min.", "r²SCAN+U relaxation, 6 runs (spin-polarised): from 22 s (28 atoms, 36 k-points, 4 steps) to 74 s (28 atoms, 36 k-points, 6 steps) on 16 vCPUs (Intel Xeon), summing to 4.0 min.", "r²SCAN+U single point with band energies, 3 runs (28 atoms, 150 k-points, spin-polarised): from 22 s (bands at 23 k-points) to 29 s (bands at 65 k-points) on 16 vCPUs, summing to 78 s.", "The learned potential PET-OMat, relaxations of the shaken end members, with the choice of their supercell (56 atoms): 26 s on 4 vCPUs (AMD EPYC).", "icet and the learned potential PET-OMat, search for a special quasirandom structure, and its relaxation to start DFT from, 2 runs (56 atoms): 24 to 56 s each on 4 vCPUs (AMD EPYC).", "HSE06 single point with band energies (56 atoms, 18 k-points, bands at 2 k-points, spin-polarised): 12 min on 32 vCPUs (Intel Xeon).", "Together these used 20 vCPU-hours.", "Its runs, timed or not, include those on its pure end members."]}}